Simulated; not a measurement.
{"formula": "NiTi3Sn2(PO4)6", "space_group": "R3", "property": "infrared spectrum", "method": {"name": "r²SCAN+U (U = 2.4 eV on Ni and 1.4 eV on Ti), from the harmonic vibrations at Γ and the Born charges, with those charges from Berry phases, and with the electronic permittivity in HSE06", "program": "dft", "known_error": "In our tests of r²SCAN on 200 measured infrared and Raman lines of 41 crystals, half of the frequencies were within 1.6% and nine in ten within 7%, soft ones worst, but no intensity was compared with a measurement; none of those tests was on a magnet."}, "notes": ["In our tests HSE06's electronic permittivity was 5% below the measured one in MnO, and 7 to 25% below PBEsol+U's in four oxides.", "By symmetry, the optical modes are 35A + 35E, seen in both Raman and infrared spectra.", "Only a few kinds of bond are examined in naming a mode's motion, so it may also stretch others.", "The lines are at their harmonic, transverse frequencies. Stability away from Γ wasn't calculated. Intensities are areas, averaged over directions and for a mole of the formula as it's written. A relative one has the largest as 100. Brackets give the direction of the field that is absorbed. Only the main shares of the kinetic energy are given.", "The values leave out spin–orbit coupling.", "The remaining notes are on the crystal's structure and ground state.", "In our tests on oxides of divalent Mn or Ni, the gap in r²SCAN with a U was mostly too narrow, by up to 1.8 eV.", "r²SCAN+U can choose the wrong magnetic order, or give one to a crystal that really has none."], "caution": "Some of these results are doubtful; see the notes after them.", "values": {"infrared_active_lines": 70, "strongest_line_cm-1": 982, "its_intensity_km_per_mol": 6420, "total_intensity_km_per_mol": 48501, "highest_polar_longitudinal_frequency_cm-1": 1258, "lines": [{"frequency_cm-1": 66, "symmetry": "E (⊥ c)", "relative_intensity": 0, "raman_active": true, "kinetic_energy": "Sn 79%"}, {"frequency_cm-1": 72, "symmetry": "E (⊥ c)", "relative_intensity": 1, "raman_active": true, "kinetic_energy": "Sn 50%, O 41%"}, {"frequency_cm-1": 93, "symmetry": "A (∥ c)", "relative_intensity": 0, "raman_active": true, "kinetic_energy": "Sn 62%, O 27%"}, {"frequency_cm-1": 101, "symmetry": "E (⊥ c)", "relative_intensity": 0, "raman_active": true, "kinetic_energy": "O 64%, Sn 20%"}, {"frequency_cm-1": 117, "symmetry": "E (⊥ c)", "relative_intensity": 0, "raman_active": true, "kinetic_energy": "O 75%"}, {"frequency_cm-1": 133, "symmetry": "A (∥ c)", "relative_intensity": 3, "raman_active": true, "kinetic_energy": "Sn 48%, O 41%"}, {"frequency_cm-1": 137, "symmetry": "A (∥ c)", "relative_intensity": 2, "raman_active": true, "kinetic_energy": "O 80%", "motion": "turns PO₄ groups"}, {"frequency_cm-1": 144, "symmetry": "E (⊥ c)", "relative_intensity": 0, "raman_active": true, "kinetic_energy": "O 68%, P 20%", "motion": "shifts PO₄ groups"}, {"frequency_cm-1": 149, "symmetry": "E (⊥ c)", "relative_intensity": 0, "raman_active": true, "kinetic_energy": "O 48%, Ni 26%, Ti 16%"}, {"frequency_cm-1": 149, "symmetry": "A (∥ c)", "relative_intensity": 0, "raman_active": true, "kinetic_energy": "O 84%", "motion": "turns PO₄ groups"}, {"frequency_cm-1": 161, "symmetry": "A (∥ c)", "relative_intensity": 0, "raman_active": true, "kinetic_energy": "O 61%, P 26%", "motion": "shifts PO₄ groups"}, {"frequency_cm-1": 173, "symmetry": "E (⊥ c)", "relative_intensity": 3, "raman_active": true, "kinetic_energy": "O 57%, Ti 15%"}, {"frequency_cm-1": 174, "symmetry": "A (∥ c)", "relative_intensity": 0, "raman_active": true, "kinetic_energy": "O 50%, Ni 26%"}, {"frequency_cm-1": 181, "symmetry": "A (∥ c)", "relative_intensity": 0, "raman_active": true, "kinetic_energy": "O 61%, P 17%, Ti 15%"}, {"frequency_cm-1": 191, "symmetry": "E (⊥ c)", "relative_intensity": 1, "raman_active": true, "kinetic_energy": "O 56%, Ti 21%, P 17%"}, {"frequency_cm-1": 203, "symmetry": "A (∥ c)", "relative_intensity": 0, "raman_active": true, "kinetic_energy": "O 70%, P 23%", "motion": "shifts PO₄ groups"}, {"frequency_cm-1": 215, "symmetry": "E (⊥ c)", "relative_intensity": 6, "raman_active": true, "kinetic_energy": "O 75%"}, {"frequency_cm-1": 229, "symmetry": "E (⊥ c)", "relative_intensity": 5, "raman_active": true, "kinetic_energy": "O 83%", "motion": "turns PO₄ groups"}, {"frequency_cm-1": 229, "symmetry": "A (∥ c)", "relative_intensity": 0, "raman_active": true, "kinetic_energy": "O 71%"}, {"frequency_cm-1": 240, "symmetry": "A (∥ c)", "relative_intensity": 0, "raman_active": true, "kinetic_energy": "O 80%"}, {"frequency_cm-1": 250, "symmetry": "E (⊥ c)", "relative_intensity": 10, "raman_active": true, "kinetic_energy": "O 72%, P 16%"}, {"frequency_cm-1": 258, "symmetry": "A (∥ c)", "relative_intensity": 5, "raman_active": true, "kinetic_energy": "O 58%, Ni 19%"}, {"frequency_cm-1": 261, "symmetry": "E (⊥ c)", "relative_intensity": 4, "raman_active": true, "kinetic_energy": "O 83%"}, {"frequency_cm-1": 278, "symmetry": "A (∥ c)", "relative_intensity": 1, "raman_active": true, "kinetic_energy": "O 64%, Ti 16%"}, {"frequency_cm-1": 284, "symmetry": "A (∥ c)", "relative_intensity": 2, "raman_active": true, "kinetic_energy": "O 74%, Ti 15%", "motion": "turns PO₄ groups"}, {"frequency_cm-1": 288, "symmetry": "E (⊥ c)", "relative_intensity": 9, "raman_active": true, "kinetic_energy": "O 79%"}, {"frequency_cm-1": 298, "symmetry": "E (⊥ c)", "relative_intensity": 2, "raman_active": true, "kinetic_energy": "O 66%, Ni 19%"}, {"frequency_cm-1": 308, "symmetry": "A (∥ c)", "relative_intensity": 26, "raman_active": true, "kinetic_energy": "O 49%, Ti 44%"}, {"frequency_cm-1": 319, "symmetry": "E (⊥ c)", "relative_intensity": 4, "raman_active": true, "kinetic_energy": "O 58%, Ti 38%"}, {"frequency_cm-1": 325, "symmetry": "A (∥ c)", "relative_intensity": 22, "raman_active": true, "kinetic_energy": "O 61%, Ti 31%"}, {"frequency_cm-1": 346, "symmetry": "E (⊥ c)", "relative_intensity": 69, "raman_active": true, "kinetic_energy": "O 53%, Ti 43%"}, {"frequency_cm-1": 355, "symmetry": "A (∥ c)", "relative_intensity": 17, "raman_active": true, "kinetic_energy": "O 62%, Ti 30%"}, {"frequency_cm-1": 360, "symmetry": "E (⊥ c)", "relative_intensity": 34, "raman_active": true, "kinetic_energy": "O 66%, Ti 30%"}, {"frequency_cm-1": 378, "symmetry": "E (⊥ c)", "relative_intensity": 2, "raman_active": true, "kinetic_energy": "O 96%", "motion": "bends PO₄ groups"}, {"frequency_cm-1": 386, "symmetry": "A (∥ c)", "relative_intensity": 13, "raman_active": true, "kinetic_energy": "O 72%, Ti 17%"}, {"frequency_cm-1": 402, "symmetry": "E (⊥ c)", "relative_intensity": 4, "raman_active": true, "kinetic_energy": "O 90%", "motion": "bends PO₄ groups"}, {"frequency_cm-1": 426, "symmetry": "A (∥ c)", "relative_intensity": 0, "raman_active": true, "kinetic_energy": "O 96%", "motion": "bends PO₄ groups"}, {"frequency_cm-1": 436, "symmetry": "E (⊥ c)", "relative_intensity": 3, "raman_active": true, "kinetic_energy": "O 87%", "motion": "bends PO₄ groups"}, {"frequency_cm-1": 442, "symmetry": "A (∥ c)", "relative_intensity": 2, "raman_active": true, "kinetic_energy": "O 79%, Ti 18%", "motion": "bends PO₄ groups"}, {"frequency_cm-1": 446, "symmetry": "A (∥ c)", "relative_intensity": 0, "raman_active": true, "kinetic_energy": "O 82%", "motion": "bends PO₄ groups"}, {"frequency_cm-1": 456, "symmetry": "E (⊥ c)", "relative_intensity": 0, "raman_active": true, "kinetic_energy": "O 97%", "motion": "bends PO₄ groups"}, {"frequency_cm-1": 474, "symmetry": "A (∥ c)", "relative_intensity": 0, "raman_active": true, "kinetic_energy": "O 93%", "motion": "bends PO₄ groups"}, {"frequency_cm-1": 531, "symmetry": "E (⊥ c)", "relative_intensity": 0, "raman_active": true, "kinetic_energy": "O 64%, P 35%", "motion": "bends PO₄ groups"}, {"frequency_cm-1": 543, "symmetry": "E (⊥ c)", "relative_intensity": 11, "raman_active": true, "kinetic_energy": "O 64%, P 31%", "motion": "bends PO₄ groups"}, {"frequency_cm-1": 551, "symmetry": "A (∥ c)", "relative_intensity": 0, "raman_active": true, "kinetic_energy": "O 64%, P 32%", "motion": "bends PO₄ groups"}, {"frequency_cm-1": 558, "symmetry": "A (∥ c)", "relative_intensity": 0, "raman_active": true, "kinetic_energy": "O 67%, P 30%", "motion": "bends PO₄ groups"}, {"frequency_cm-1": 562, "symmetry": "E (⊥ c)", "relative_intensity": 4, "raman_active": true, "kinetic_energy": "O 66%, P 30%", "motion": "bends PO₄ groups"}, {"frequency_cm-1": 572, "symmetry": "A (∥ c)", "relative_intensity": 0, "raman_active": true, "kinetic_energy": "O 60%, P 35%", "motion": "bends PO₄ groups"}, {"frequency_cm-1": 589, "symmetry": "A (∥ c)", "relative_intensity": 2, "raman_active": true, "kinetic_energy": "O 54%, P 33%", "motion": "bends PO₄ groups"}, {"frequency_cm-1": 593, "symmetry": "E (⊥ c)", "relative_intensity": 4, "raman_active": true, "kinetic_energy": "O 54%, P 34%", "motion": "bends PO₄ groups"}, {"frequency_cm-1": 626, "symmetry": "A (∥ c)", "relative_intensity": 8, "raman_active": true, "kinetic_energy": "O 56%, P 39%", "motion": "bends PO₄ groups"}, {"frequency_cm-1": 630, "symmetry": "E (⊥ c)", "relative_intensity": 2, "raman_active": true, "kinetic_energy": "O 65%, P 29%", "motion": "bends PO₄ groups"}, {"frequency_cm-1": 649, "symmetry": "E (⊥ c)", "relative_intensity": 2, "raman_active": true, "kinetic_energy": "O 57%, P 30%", "motion": "bends PO₄ groups"}, {"frequency_cm-1": 671, "symmetry": "A (∥ c)", "relative_intensity": 0, "raman_active": true, "kinetic_energy": "O 67%, P 22%", "motion": "bends PO₄ groups"}, {"frequency_cm-1": 881, "symmetry": "E (⊥ c)", "relative_intensity": 92, "raman_active": true, "kinetic_energy": "O 70%, P 29%", "motion": "stretches P–O antisymmetrically"}, {"frequency_cm-1": 927, "symmetry": "E (⊥ c)", "relative_intensity": 51, "raman_active": true, "kinetic_energy": "O 65%, P 35%", "motion": "stretches P–O antisymmetrically"}, {"frequency_cm-1": 961, "symmetry": "A (∥ c)", "relative_intensity": 21, "raman_active": true, "kinetic_energy": "O 67%, P 33%", "motion": "stretches P–O antisymmetrically"}, {"frequency_cm-1": 967, "symmetry": "E (⊥ c)", "relative_intensity": 17, "raman_active": true, "kinetic_energy": "O 70%, P 30%", "motion": "stretches P–O"}, {"frequency_cm-1": 982, "symmetry": "E (⊥ c)", "relative_intensity": 100, "raman_active": true, "kinetic_energy": "O 63%, P 37%", "motion": "stretches P–O antisymmetrically"}, {"frequency_cm-1": 1009, "symmetry": "A (∥ c)", "relative_intensity": 21, "raman_active": true, "kinetic_energy": "O 83%, P 17%", "motion": "stretches P–O"}, {"frequency_cm-1": 1030, "symmetry": "A (∥ c)", "relative_intensity": 52, "raman_active": true, "kinetic_energy": "O 67%, P 33%", "motion": "stretches P–O antisymmetrically"}, {"frequency_cm-1": 1044, "symmetry": "E (⊥ c)", "relative_intensity": 6, "raman_active": true, "kinetic_energy": "O 90%", "motion": "stretches P–O"}, {"frequency_cm-1": 1054, "symmetry": "E (⊥ c)", "relative_intensity": 45, "raman_active": true, "kinetic_energy": "O 85%, P 15%", "motion": "stretches P–O"}, {"frequency_cm-1": 1055, "symmetry": "A (∥ c)", "relative_intensity": 0, "raman_active": true, "kinetic_energy": "O 81%, P 18%", "motion": "stretches P–O"}, {"frequency_cm-1": 1067, "symmetry": "A (∥ c)", "relative_intensity": 5, "raman_active": true, "kinetic_energy": "O 80%, P 19%", "motion": "stretches P–O"}, {"frequency_cm-1": 1075, "symmetry": "E (⊥ c)", "relative_intensity": 4, "raman_active": true, "kinetic_energy": "O 64%, P 36%", "motion": "stretches P–O antisymmetrically"}, {"frequency_cm-1": 1133, "symmetry": "E (⊥ c)", "relative_intensity": 18, "raman_active": true, "kinetic_energy": "O 61%, P 38%", "motion": "stretches P–O antisymmetrically"}, {"frequency_cm-1": 1138, "symmetry": "A (∥ c)", "relative_intensity": 20, "raman_active": true, "kinetic_energy": "O 71%, P 29%", "motion": "stretches P–O antisymmetrically"}, {"frequency_cm-1": 1204, "symmetry": "A (∥ c)", "relative_intensity": 10, "raman_active": true, "kinetic_energy": "O 64%, P 36%", "motion": "stretches P–O antisymmetrically"}, {"frequency_cm-1": 1239, "symmetry": "A (∥ c)", "relative_intensity": 5, "raman_active": true, "kinetic_energy": "O 66%, P 34%", "motion": "stretches P–O antisymmetrically"}]}, "structure": {"cell": {"a": 8.331, "c": 23.293}, "sites": [["Ni", "3a", 0, 0, 0.0078], ["Ti", "3a", 0, 0, 0.1949], ["Ti", "3a", 0, 0, 0.4967], ["Ti", "3a", 0, 0, 0.7035], ["Sn", "3a", 0, 0, 0.3338], ["Sn", "3a", 0, 0, 0.877], ["P", "9b", 0.0036, 0.29, 0.0984], ["P", "9b", 0.0523, 0.6715, 0.2675], ["O", "9b", -0.006, 0.8069, 0.5449], ["O", "9b", 0.0644, 0.213, 0.7492], ["O", "9b", -0.0112, 0.8181, 0.2607], ["O", "9b", 0.0887, 0.235, 0.051], ["O", "9b", 0.1788, 0.7281, 0.3195], ["O", "9b", 0.1619, 0.4619, 0.8211], ["O", "9b", 0.1345, 0.4921, 0.1155], ["O", "9b", 0.1883, 0.733, 0.6088]], "relaxed_in": "r²SCAN+U (U = 2.4 eV on Ni and 1.4 eV on Ti)", "starting_structure": "a calculated one from the Materials Project"}, "ground_state": {"method": "r²SCAN+U", "program": "dft", "energy_above_hull_meV_per_atom": 4, "magnetic_order": "ferromagnetic", "kind_of_order_is_decided_in_this_method": false}, "notes_on_the_results": {"notes": ["The second strongest line, at 881 cm⁻¹, is 92% as strong as the strongest, so a small error could make them change places.", "The Born charges, as means over directions and each element's atoms, are 2.29 for Ni, 5.81 for Ti, 2.94 for Sn, 4.53 for P and −2.20 for O. A line's dipole needn't follow from the mean Born charges, since their principal values run from 2.50 to 4.32 for Sn, from 3.56 to 5.49 for P and from −4.90 to −0.97 for O.", "The remaining notes are on the crystal's structure and ground state.", "The crystal's relaxation moved far from the starting structure.", "The lowest calculated mixture of competing phases rests on the fitted energy of Ni, with which that metal's compounds are usually off by 0.1 eV for each of its atoms, and seldom by over 0.3. Alloys and other metal-rich compounds of Ni are left out in r²SCAN+U, and one of them might lower the mixture.", "The magnetic order is undecided, since the lowest states are too close to rank with confidence. The spins lie 8.3 Å or more apart and hardly couple, so they would be paramagnetic at all but the lowest temperatures."]}, "run_times": {"this_property": ["r²SCAN+U finite-difference Γ-point phonons with their ground state (36 atoms, 25 k-points, spin-polarised): 39 min on 16 vCPUs (Intel Xeon).", "r²SCAN+U single point with Berry-phase polarisation, 73 runs (36 atoms, 3×3×3 k-mesh, spin-polarised): 8 to 78 s each on 16 vCPUs, summing to 51 min.", "HSE06 single point (36 atoms, 9 k-points, spin-polarised): 2.5 min on 16 vCPUs (Intel Xeon).", "HSE06 DFPT permittivity and Born charges with their ground state (36 atoms, 9 k-points, further k-points of its own for the field's response, spin-polarised): 9.5 min on 32 vCPUs (Intel Xeon).", "Together these used 30 vCPU-hours."]}}